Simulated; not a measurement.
{"formula": "Rb4AgZn3F12", "space_group": "Im-3m", "property": "electric field gradients and quadrupole couplings", "method": {"name": "r²SCAN", "program": "dft", "known_error": "In our tests on 74 crystals, none a known magnet or with a U, 83 quadrupole couplings lay typically 10% from the measured ones, but small ones can be far off, and in four salts with nearly degenerate d orbitals Fe's Mössbauer splittings were mostly 1.6 to 3 times too large."}, "notes": ["The gradients are for atoms at rest. Vzz is the tensor's principal value of largest size. A coupling is the size of eQVzz/h, for the isotope's tabulated quadrupole moment Q (Stone, IAEA, INDC(NDS)-0833, 2021). A site's number counts its element's sites in the structure's order.", "The gradients are those of the magnetic state, whose order, uneven filling of the orbitals or slight distortion can give a site a gradient or an asymmetry that the structure's symmetry forbids. Where it makes a site's atoms differ, the largest is given. An NQR line leaves out the hyperfine field of that order, which would split it.", "The remaining notes are on the crystal's structure and ground state.", "Without a U, r²SCAN can turn an insulating oxide or halide with moments into a metal.", "r²SCAN can give a metal moments that are too large, or that the real one lacks, and can choose the wrong order."], "caution": "Some of these results are doubtful; see the notes after them.", "values": {"sites": {"Rb": {"Vzz_1e21_V_per_m2": 1.85, "asymmetry": 0.0, "isotope": "87Rb", "quadrupole_coupling_size_MHz": 5.98, "highest_NQR_line_MHz": 2.99}, "Ag": {"Vzz_1e21_V_per_m2": 0.0}, "Zn": {"Vzz_1e21_V_per_m2": -2.51, "asymmetry": 0.0, "Vzz_axis": "along ⟨100⟩ (towards a neighbouring F)", "isotope": "67Zn", "quadrupole_coupling_size_MHz": 7.41, "highest_NQR_line_MHz": 2.22}, "F1": {"Vzz_1e21_V_per_m2": 10.1, "asymmetry": 0.0}, "F2": {"Vzz_1e21_V_per_m2": 12.2, "asymmetry": 0.0}}}, "structure": {"cell": {"a": 8.35}, "sites": [["Rb", "8c", 0.25, 0.25, 0.25], ["Ag", "2a", 0, 0, 0], ["Zn", "6b", 0, 0.5, 0.5], ["F", "12d", 0.25, 0, 0.5], ["F", "12e", 0.2659, 0, 0]], "relaxed_in": "r²SCAN", "starting_structure": "a calculated one from the Alexandria database"}, "ground_state": {"method": "r²SCAN", "program": "dft", "energy_above_hull_meV_per_atom": 19, "magnetic_order": "ferromagnetic", "kind_of_order_is_decided_in_this_method": false}, "notes_on_the_results": {"notes": ["Among the atoms of Zn, Vzz lies along 3 different directions.", "At Rb, F1 and F2, a coarser mesh of k-points may change the gradient by up to a quarter, or by 0.04 × 10²¹ V/m² where it is small.", "The remaining notes are on the crystal's structure and ground state.", "The magnetic order is undecided, since the lowest states are too close to rank with confidence.", "The Ag ions lie on a symmetry axis and, by a rough count from the net moment, may have their d level partly filled. Uniform strains that split it led to no clearly lower state, but no run started from a Jahn–Teller distortion that alternates from ion to ion. So r²SCAN could have missed a gap that needs such a distortion, or an order of the orbitals or charges.", "The ground state's Fermi level lies about 0.3 eV below a gap of about 3.6 eV, with 1 hole between them for every 20 atoms. A functional without exact exchange, or a high symmetry, can spread out a carrier that the real crystal traps."]}, "run_times": {"this_property": ["r²SCAN single point with electric field gradients, 2 runs (20 atoms, spin-polarised): 19 s (7×7×7 k-mesh) and 39 s (9×9×9 k-mesh) on 16 vCPUs (Intel Xeon)."]}}